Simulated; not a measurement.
{"formula": "CsYbBr3", "space_group": "Pm-3m", "property": "band gap under pressure", "method": {"name": "r²SCAN+rVV10, from cells of slightly less and more volume with the shape and atoms relaxed, at 0 K", "program": "dft", "known_error": "In our tests of r²SCAN on nine mostly stiff crystals without moments, the gap's dE/d ln V was on average 1.0 eV from the measured one and its dE/dP 7 meV per GPa, though a soft crystal's error per GPa can be many times that."}, "notes": ["The remaining notes are on the crystal's structure and ground state.", "r²SCAN binds trivalent Yb too weakly, by about 0.6 eV for each Yb atom beyond its usual error, and divalent YbCl₂ by 0.4, in our tests against measurement.", "r²SCAN puts ytterbium's filled 4f states too high, so the real gap may be much wider than r²SCAN's.", "With spin–orbit coupling a gap in r²SCAN+rVV10 is usually too narrow, so it needn't be nearer the real one than the gap without."], "caution": "Some of these results are doubtful; see the notes after them.", "structure": {"cell": {"a": 5.651}, "sites": [["Cs", "1a", 0, 0, 0], ["Yb", "1b", 0.5, 0.5, 0.5], ["Br", "3c", 0, 0.5, 0.5]], "relaxed_in": "r²SCAN+rVV10", "starting_structure": "a calculated one from the Materials Project"}, "values": {"gap_slope_with_pressure_meV_per_GPa": 99.9, "gap_slope_with_log_volume_eV": -2.55, "least_direct_gap_slope_with_log_volume_eV": -2.55, "hydrostatic_bulk_modulus_GPa": 25.5}, "ground_state": {"method": "r²SCAN+rVV10", "program": "dft", "energy_above_hull_meV_per_atom": 0, "band_gap_eV": 0.88, "band_gap_with_spin_orbit_eV": 0.35, "magnetic_order": "none"}, "notes_on_the_results": {"notes": ["With 2% less and more volume (steps of 0.02 in ln V), and the shape and atoms relaxed, the pressure changes by +0.53 and −0.49 GPa, which is a bulk modulus of 25.5 GPa.", "The r²SCAN+rVV10 gap changes by +53 meV when squeezed and by −49 meV when stretched, so dE/d ln V is −2.55 eV and dE/dP is 99.9 meV per GPa.", "The gap stays direct, so the least direct gap has nearly the same slope.", "Spin–orbit coupling more than halves the gap in r²SCAN+rVV10, so these values, which leave it out, may be far off."]}, "run_times": {"this_property": ["r²SCAN+rVV10 relaxation in a fixed cell, 3 runs (5 atoms, 256 k-points, 1 step): 11 s each on 4 vCPUs (AMD EPYC), summing to 33 s.", "r²SCAN+rVV10 single point with band energies, 3 runs (5 atoms, 128 k-points, bands at 26 k-points): 8 to 9 s each on 4 vCPUs (AMD EPYC), summing to 26 s.", "Together these used 3.9 vCPU-minutes."]}}